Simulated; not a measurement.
{"formula": "BiAuTe", "space_group": "P3m1", "property": "plasma frequency and Fermi velocity", "method": {"name": "r²SCAN+rVV10", "program": "The DFT code and BoltzTraP2 26.3.1", "known_error": "In our tests on 28 metals, its plasma frequencies missed the measured ones by 13% in the median and were mostly too high, most of all in the magnets Fe and FeSn, at 1.7 and 2.6 times the measured."}, "notes": ["BoltzTraP2 interpolated the bands from 724 irreducible k-points. The sums over the Fermi surface are at 300 K, without spin–orbit coupling. The plasma frequency is Drude's, unscreened. All electrons are taken to have one mean free path λ, which isn't calculated. Correlations that make electrons heavier are left out."], "values": {"plasma_frequency_eV": 5.27, "rms_fermi_velocity_1e5_m_per_s": 9.05, "resistivity_times_mean_free_path_1e-16_ohm_m2": 17.3, "lowest_plasma_frequency_eV": 5.22, "highest_plasma_frequency_eV": 5.36, "resistivity_times_mean_free_path_along_best_axis_1e-16_ohm_m2": 16.5, "resistivity_times_mean_free_path_along_worst_axis_1e-16_ohm_m2": 17.8}, "structure": {"cell": {"a": 4.213, "c": 5.228}, "sites": [["Bi", "1a", 0, 0, 0], ["Au", "1b", "1/3", "2/3", 0.2931], ["Te", "1c", "2/3", "1/3", 0.5802]], "relaxed_in": "r²SCAN+rVV10", "starting_structure": "a calculated one from the Alexandria database"}, "ground_state": {"method": "r²SCAN+rVV10", "program": "dft", "energy_above_hull_meV_per_atom": 43, "magnetic_order": "none"}, "notes_on_the_results": {"notes": ["The plasma frequency is 5.22 eV in the ab plane and 5.36 along c, with a root mean square of 5.27. On their own k-mesh, these sums have 0.35 states per eV and atom at the Fermi level.", "The resistivity times λ is 17.8 × 10⁻¹⁶ Ω m² in the ab plane and 16.5 along c, with a harmonic mean of 17.3."]}, "run_times": {"this_property": ["r²SCAN+rVV10 single point with band energies, 4 runs (3 atoms, 800 k-points): from 15 s to 21 s (both of those: bands at 320 k-points) on 4 vCPUs (AMD EPYC), summing to 69 s.", "r²SCAN+rVV10 single point with band energies (3 atoms, 800 k-points, bands at 724 k-points): 10 s on 16 vCPUs (AMD EPYC).", "BoltzTraP2, band interpolation and Boltzmann transport, 3 runs (3 atoms, 5 bands): from 8 s (306 irreducible k-points) to 10 s (724 irreducible k-points) on 4 vCPUs (AMD EPYC), summing to 27 s.", "Together these used 9.1 vCPU-minutes."]}}